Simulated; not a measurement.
{"formula": "GeTe", "space_group": "R3m", "property": "point defect", "of": {"defect": "Sb on Ge's site"}, "method": {"name": "HSE06 supercell at one k-point, with the atoms relaxed from where r²SCAN+rVV10 left them after a search in PBEsol, and corrected for its size, with r²SCAN+rVV10's changes of energy in a larger supercell of 100 atoms", "program": "VASP 6.6.1, with our DFT code for the band gap and the permittivities, and pydefect 0.10.1 for the correction", "known_error": "This sort of defect wasn't checked systematically, but donors' levels deeper than 0.1 eV were 0.3 eV from measured ones on average, and anion vacancies' 0.5 eV; those tests had no larger supercell and no relaxation in the hybrid. This method failed a later check on impurities in Ge, which was that check's only host with a gap under 1 eV. It missed 9 of 19 measured levels, and we allowed at most a fifth. With each missed one put at a band edge, it was off by 31% of the gap on average, and a guess of mid-gap by 24%. That leaves out 11 more, which it hadn't settled or hadn't been run for."}, "notes": ["Charges from +1 to −1 were calculated, in a supercell of 50 atoms whose images lie 10.8 Å apart. There, at one mean-value k-point, away from Γ, VASP relaxed 13 defect structures with PBEsol, and then, with r²SCAN+rVV10, the best at each charge that the defect held. A relaxation stops, often at its first step in the second functional, once it is predicted to gain under 4 meV more in the first or 8 meV in the second, and that gain is counted. One that runs out of steps may have up to 50 meV left. The size correction (after Kumagai and Oba) uses a static permittivity of 39 to 104 by axis.", "Only the nearest neighbours are listed, so longer bonds may be left out.", "A shallow level's depth isn't the hybrid's own, since the model takes its mass and permittivity from the study in r²SCAN.", "The remaining notes are on the crystal's structure and ground state.", "A real form can lie above another if it is made at high pressure or temperature. DFT can also misrank two forms, as r²SCAN puts rutile above anatase, and hcp Co above bcc.", "Without spin–orbit coupling, a narrow gap in r²SCAN+rVV10 of a compound of Sb, Te, Hg or Tl can be too wide as well as too narrow."], "caution": "Some of these results are doubtful; see the notes after them.", "values": {"host_band_gap_eV": 0.73, "stable_charges": [1, 0], "further_charges_may_be_stable": true, "transition_levels": [{"charges": "+1/0", "above_valence_band_eV": 0.73, "below_conduction_band_eV": 0.0, "kind": "shallow donor"}]}, "structure": {"cell": {"a": 4.172, "c": 10.81}, "sites": [["Ge", "3a", 0, 0, 0], ["Te", "3a", 0, 0, 0.4677]], "relaxed_in": "r²SCAN+rVV10", "starting_structure": "a calculated one from the Materials Project"}, "ground_state": {"method": "r²SCAN+rVV10", "program": "our DFT code", "energy_above_hull_meV_per_atom": 24, "magnetic_order": "none"}, "notes_on_the_results": {"notes": ["VASP then relaxed the perfect cell and three of the defect's structures in HSE06, on the same lattice but without dispersion forces. The perfect cell's atoms moved by up to 0.01 Å, which gained 0.02 eV, and the defect's structures were given the same moves beforehand. The valence-band top is the perfect cell's highest level, moved by r²SCAN's step from its k-point to the true top, and the gap of 0.7 eV is HSE06's by our DFT code. These values leave out spin–orbit coupling, which narrows the ground state's gap by 0.08 eV.", "With r²SCAN+rVV10, VASP also relaxed the states that are stable or nearly so in a larger supercell, of 100 atoms whose images lie 14.0 Å apart, and corrected them likewise. That changed their energies by +0.04 eV at +1, +0.12 eV at 0 and +0.19 eV at −1. HSE06 wasn't run in that cell, and its energies at those charges are given the same changes.", "As the Fermi level rises through the gap, the defect's charge goes from +1 to 0. (+1/0) is shallow: no deeper state of its electron was found, and a hydrogen-like model with a calculated band mass of 0.19 free-electron masses binds it by under 0.01 eV. No negative state was found to be stable in the gap (though the crossing (+1/−1) lies only 0.08 eV inside the conduction band).", "Counting from the valence-band top, the study from r²SCAN+rVV10's energies, in the same gap, has (+1/0) shallow, under 0.01 eV from the conduction-band bottom by a hydrogen-like model.", "At a charge of +1, it has 6 Te at 2.86 to 3.24 Å, where Ge had 6 Te at 2.80 to 3.24 Å.", "The defect's own relaxation in HSE06 gained 0.01 eV at +1, 0.02 eV at 0 and 0.04 eV at −1.", "At a charge of −1 the extra electrons spread widely from each of the search's usual starting structures that settled in PBEsol, whose conduction band lies too low. So four distorted starting structures were relaxed again at a k-point where that band lies 0.08 eV higher. None gave a settled structure with those electrons localised in the gap. A DX centre isn't ruled out.", "The functionals r²SCAN+rVV10, HSE06 and DD-RSH-CAM agree that this defect can turn positive (a donor level), and that it is stable at a charge of +1 and 0. A level counts here however deep it is, and needn't dope the crystal. Further charges may be stable in each. The one level that can be compared is (+1/0): r²SCAN+rVV10, HSE06 and DD-RSH-CAM make it shallow by the same hydrogen-like model, and differ by 1% of the gap. These results aren't independent: each hybrid starts from r²SCAN+rVV10's structures and spins and tries no other charge, and r²SCAN+rVV10 takes HSE06's band edges.", "Across a series of dopants on Ge's site in this crystal, r²SCAN+rVV10 and HSE06 agree on the trend of the levels that both give as values. Among 13 dopants, 33 pairs of those levels have the same charges and lie at least 5% of the gap apart in some functional, and both put 33 of these pairs in the same order. That leaves out any level that one of them doesn't settle, on which they may agree less. On whether a dopant can turn positive, negative, both or neither anywhere in the gap, they agree for 17 of the 21 whose stable charges both give. DD-RSH-CAM has too few of those levels to be compared.", "The remaining notes are on the crystal's structure and ground state.", "The crystal lies 24 meV per atom above another structure of this formula, one from Alexandria in space group R-3m, whose strongest bonds, judged by their lengths, form layers."]}, "run_times": {"this_property": ["Our DFT code, r²SCAN single point, 2 runs (2 atoms): 4 s (9×9×9 k-mesh) and 7 s (196 k-points) on 4 vCPUs (Intel Xeon).", "Our DFT code, r²SCAN single point with band energies, 4 runs (2 atoms): from 4 s (432 k-points, bands at 45 k-points) to 12 s (432 k-points, bands at 249 k-points) on 4 vCPUs, summing to 24 s.", "Our DFT code, HSE06 single point with band energies (2 atoms, 7×7×7 k-mesh, bands at 8 k-points): 24 s on 16 vCPUs (AMD EPYC).", "Our DFT code, r²SCAN DFPT Γ-point phonons, permittivity and Born charges with their ground state (2 atoms, 9×9×9 k-mesh, 18×18×18 k-mesh for the density and further k-points of its own for the field's response): 2.0 min on 4 vCPUs (AMD EPYC).", "pydefect, finite-size charge corrections, 16 runs: 1 to 5 s each on 4 vCPUs (AMD EPYC), summing to 47 s.", "Its runs, timed or not, include those on the perfect crystal, and the semilocal search for the defect's structures."]}}